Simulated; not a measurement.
{"formula": "Cu2Mg3Si4O14", "space_group": "C2/c", "property": "orbital make-up of the electronic states", "method": {"name": "r²SCAN, with Löwdin's projections of the states", "program": "our DFT code", "known_error": "In our tests on 61 crystals, our DFT code and VASP agreed within 0.05 eV on a centre and 1 point on a share nine times in ten, but another choice of orbitals often changes a share by 10 to 60% of itself, and typically moves a centre by 0.1 eV, or by 0.3 for an early metal's d and 0.7 for a metal's p."}, "notes": ["Our DFT code projects the states on free atoms' orbitals, made orthogonal by Löwdin's method, and our own script averages over energy, so counts and shares are approximate.", "A shell's centre is the mean energy of the middle 80% of its filled states, over all its element's atoms, and its marks are the means around their 10% and 90% points. Its count includes its share of the bonds, so a formally empty shell has one too.", "What a shell has below the lowest energy that is counted, as in the 2s bands of N, O and F, is left out, so its count can be short.", "Energies are from the valence-band top, and states are counted down to −12 eV. A shell may have gaps between its marks, so its centre is a mean and needn't be a level. Weight in a distant band can pull a mark far out, and the centre too.", "The shares of the highest filled and the lowest empty state are means over any states that are degenerate with them. Those within 0.3 eV can differ, since a flatter band nearby can outweigh that state.", "The rest of the states lies in shells that aren't named, such as most elements' outer s, or in no orbital, as between the atoms. Most metals' empty p shells aren't projected on, so their neighbours' counts and shares take in part of that weight.", "The remaining notes are on the crystal's structure and ground state.", "In our tests on oxides and fluorides of Cu or Ag that is beyond divalent, the gap in r²SCAN was typically 45 to 65% narrower than HSE06's, which may itself be too wide."], "values": {"filled_shells": {"Cu 3d": {"electrons_per_atom": 9.0, "centre_eV": -2.83, "lower_mark_eV": -5.4, "upper_mark_eV": -0.8}, "Si 3p": {"electrons_per_atom": 0.9, "centre_eV": -5.04, "lower_mark_eV": -7.1, "upper_mark_eV": -2.6}, "O 2p": {"electrons_per_atom": 5.2, "centre_eV": -3.25, "lower_mark_eV": -6.3, "upper_mark_eV": -1.0}}, "shares_within_0.3_eV_of_the_valence_band_top_percent": {"O 2p": 77, "Cu 3d": 20, "the rest": 2}, "shares_within_0.3_eV_of_the_conduction_band_bottom_percent": {"O 2p": 50, "Cu 3d": 42, "Si 3p": 1, "the rest": 7}, "shares_of_the_highest_filled_state_percent": {"O 2p": 82, "Cu 3d": 16, "the rest": 1}, "shares_of_the_lowest_empty_state_percent": {"O 2p": 46, "Cu 3d": 44, "Si 3p": 1, "the rest": 8}}, "structure": {"cell": {"a": 16.966, "b": 7.572, "c": 9.881, "beta": 125.06}, "sites": [["Cu", "4a", 0, 0, 0], ["Cu", "4e", 0, 0.218, 0.25], ["Mg", "4e", 0, 0.6032, 0.25], ["Mg", "8f", 0.1617, 0.0963, 0.8742], ["Si", "8f", 0.1175, 0.3716, 0.6045], ["Si", "8f", 0.1822, 0.2536, 0.1939], ["O", "8f", 0.047, 0.4039, 0.4068], ["O", "8f", 0.0642, 0.0498, 0.4065], ["O", "8f", 0.0712, 0.2569, 0.6811], ["O", "8f", 0.1155, 0.0924, 0.1867], ["O", "8f", 0.1462, 0.4452, 0.2114], ["O", "8f", 0.1947, 0.2695, 0.0467], ["O", "8f", 0.2144, 0.2866, 0.6331]], "relaxed_in": "r²SCAN", "starting_structure": "a calculated one from the Alexandria database"}, "ground_state": {"method": "r²SCAN", "program": "our DFT code", "energy_above_hull_meV_per_atom": 104, "magnetic_order": "none"}, "run_times": {"this_property": ["Our DFT code, r²SCAN single point with density of states (46 atoms, 5×5×5 k-mesh, 9×9×9 k-mesh for the density of states): 5.0 min on 16 vCPUs (Intel Xeon)."]}}